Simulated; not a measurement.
{"formula": "Ca(NH2)2", "space_group": "P2_1/c", "property": "lattice thermal conductivity", "of": {"temperature_K": 600}, "method": {"name": "the phonons' Boltzmann equation with three-phonon, four-phonon and isotope scattering, and wave-like tunnelling between branches, on forces from r²SCAN", "program": "The DFT code, phono3py 4.13 and FourPhonon 1.3, with our own scripts for the force constants", "known_error": "In our tests near 300 K, some in PBEsol, crystals that were too anharmonic for this method or had imaginary modes came out at 0.3 to 4 times the measured value."}, "notes": ["The crystal is taken as perfectly ordered, and any mixing of its elements on one kind of site, as in a solid solution, would usually lower the conductivity, and greatly if their masses differ widely.", "An element's sites are numbered in the order in which the structure lists them.", "Wavevectors q are in the reciprocal axes of the conventional cell.", "The remaining notes are on the crystal's structure and ground state.", "The gap in r²SCAN is typically 20 to 30% too narrow, by our tests."], "caution": "Some of these results are doubtful; see the notes after them.", "values": {"conductivity_W_per_m_K": null}, "structure": {"cell": {"a": 6.344, "b": 7.196, "c": 6.263, "beta": 110.01}, "sites": [["Ca", "4e", 0.2501, 0.122, 0.0024], ["N", "4e", 0.0045, 0.643, 0.2778], ["N", "4e", 0.4729, 0.1144, 0.7512], ["H", "4e", 0.0396, 0.5922, 0.1415], ["H", "4e", 0.1266, 0.7407, 0.3429], ["H", "4e", 0.3909, 0.6838, 0.7603], ["H", "4e", 0.4279, 0.0275, 0.6139]], "relaxed_in": "r²SCAN", "starting_structure": "a calculated one from the Materials Project"}, "ground_state": {"method": "r²SCAN", "program": "dft", "energy_above_hull_meV_per_atom": 0, "magnetic_order": "none"}, "notes_on_the_results": {"notes": ["The conductivity isn't settled, since at 600 K the calculated widths of its phonons are on average 99.7% of their frequencies, counting none as over 100%, and we trust this perturbation theory only up to 8%. Without four-phonon scattering, whose calculated rates are unsure once they are so high, the mean width would be 12.2%. The fitted force constants give no imaginary phonon.", "The solution itself came to 3.10 W/(m K), as a mean over directions. That and the figures below may be far off, and count as no values. In our tests, crystals that were too anharmonic mostly came out at 0.4 to 0.9 times their measured conductivities, but CuI at 4 times. The force constants were fitted to the forces in 70 randomly displaced supercells, with Born charges found by perturbation theory with r²SCAN.", "By direction, the solution came to 2.75 W/(m K) along a, 3.32 along b and 3.10 along c, and its principal values are 2.73, 3.26 and 3.32. The lowest lies 13° from a.", "The heat capacity is 3.05 MJ/(m³ K). In displacements as large as classical thermal motion's, the cubic forces are 29% of the harmonic ones. The strongest bonds set that figure, which says little of a loosely held atom. Over all the modes, most of which carry little heat, the phonons' widths are on average 99.7% of their frequencies, and would be 12.2% without four-phonon scattering. Four-phonon collisions make 98% of the scattering of those that carry the heat.", "Half of the heat is carried by phonons below 49 cm⁻¹, and nine tenths below 128, in a spectrum that reaches 3485 and whose widest gap runs from 1567 to 3398. Half is carried by free paths of over 0.11 nm, in modes that hold 0.52% of the heat capacity. Half is carried by phonons that are faster than 3.9 km/s, and half by those that live longer than 0.03 ps. These medians follow whichever modes still carry the heat, so more scattering can raise them.", "By frequency, 38% of the heat is carried below 40 cm⁻¹, and from there, in steps of 20 cm⁻¹, the shares are 26, 18, 6, 2, 1, 2, 2 and 1%, with 5% above 200. By branch, counted from the lowest at each wavevector, the first 6 carry 45, 34, 7, 2, 1 and 1%, and the other 78 together 10%.", "These are the 8 modes with the largest shares of the heat on this mesh of 175 wavevectors, each with its number of equivalent wavevectors, its frequency, speed and lifetime, and their joint share: branch 1 at q = (0, 1/5, 1/7), ×4, 23 cm⁻¹, 4.3 km/s, 0.11 ps, 8.7%; branch 1 at q = (1/5, 0, 0), ×2, 39 cm⁻¹, 3.4 km/s, 0.14 ps, 5.0%; branch 2 at q = (0, 0, 1/7), ×2, 32 cm⁻¹, 4.4 km/s, 0.12 ps, 4.7%; branch 1 at q = (0, 0, 1/7), ×2, 27 cm⁻¹, 4.0 km/s, 0.12 ps, 4.0%; branch 1 at q = (0, 1/5, 0), ×2, 22 cm⁻¹, 2.6 km/s, 0.19 ps, 3.6%; branch 2 at q = (0, 1/5, 1/7), ×4, 38 cm⁻¹, 3.9 km/s, 0.05 ps, 3.0%; branch 2 at q = (1/5, 1/5, 0), ×4, 50 cm⁻¹, 3.9 km/s, 0.04 ps, 2.5%; branch 1 at q = (1/5, 1/5, 1/7), ×4, 41 cm⁻¹, 5.5 km/s, 0.02 ps, 2.3%. The modes nearest Γ also stand for the longer waves that the mesh misses, so their shares, and those of the lowest frequencies, depend on the mesh. The four-phonon rates are sampled at random, so the lifetime and share of a mode that is scattered mostly that way can be far off.", "It would be 31% higher without four-phonon scattering, the same with one isotope of each element, and the same by relaxation times. Tunnelling between modes gives 100% of it, or 3.1 W/(m K), which is left out of the shares of the heat above. In grains of 100 nm, whose walls scatter every phonon, it is 3.10 W/(m K), or 100% as much. That includes 3.1 W/(m K) of tunnelling, which was calculated again with the walls' scattering added to the modes' widths. Of the heat in those grains, tunnelling aside, half is carried below 49 cm⁻¹ and nine tenths below 128, and the lowest three branches carry 86%. With tunnelling, the conductivity within such a grain is 2.75 W/(m K) along a, 3.32 along b and 3.10 along c. Tunnelling isn't calculated again for the mean values without four-phonon scattering and with one isotope of each element, but is held at 3.1 W/(m K).", "By the fitted force constants, the lowest optical mode at Γ is 63 cm⁻¹, with 65% of its kinetic energy on N (33% on N1 and 31% on N2) and 35% on H (11% on H1); and the lowest mode of the waves that double the cell, at q = (1/2, 0, 1/2), is 46 cm⁻¹, with 62% of its kinetic energy on Ca, 26% on N (15% on N2 and 11% on N1) and 12% on H. A mode can be low because its atoms are heavy, so these shares needn't show which atom is held most loosely.", "At 600 K its phonons are strongly damped. Heat then also shifts their frequencies, which is left out, and can change the value by a third or more. The widths and the four-phonon share may be too high, and the conductivity too low, since the crystal has stiff bonds, with phonons up to 3485 cm⁻¹, and where such bonds swing, as in a molecular ion, this method can overstate four-phonon scattering. Hydrogen's zero-point motion is large, and its effect on the force constants is left out. In our test, r²SCAN gave LiH 1.5 times its measured conductivity, and NaH 3 times a pressed pellet's.", "In its harmonic spectrum, by frozen waves, a mode at Γ or on the zone's boundary is too soft, beside the calculation's noise, to be sure of its frequency or that it's real."]}, "run_times": {"this_property": ["Drawing of randomly displaced supercells: 4 s on 4 vCPUs (Intel Xeon).", "r²SCAN single point, 74 runs: from 6 s (84 atoms, 4 k-points) to 17 s (140 atoms, 2×2×2 k-mesh) on 16 vCPUs (AMD EPYC), summing to 12 min.", "r²SCAN DFPT permittivity and Born charges with their ground state (28 atoms, 40 k-points, further k-points of its own for the field's response): 18 s on 16 vCPUs (AMD EPYC).", "phono3py and FourPhonon, phonon Boltzmann transport with three-phonon scattering and randomly sampled four-phonon processes, after a fit of force constants to given forces (28 atoms, 175 three-phonon q-points): 5.1 min on 16 vCPUs (AMD EPYC).", "Together these used 4.6 vCPU-hours."]}}